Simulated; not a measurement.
{"material": "Ti₂N on ZnS(110)", "family": "metallic compounds on III–V and II–VI semiconductors", "design": {"semiconductor": "ZnS", "face": "(110)", "contact": "Ti2N"}, "name": "Ti₂N on ZnS(110)", "semiconductor": "ZnS", "semiconductor_face": "(110)", "contact": "Ti2N", "contact_structure": "relaxed from COD 1100031", "contact_space_group": "P4_2/mnm", "spin": "none, so any magnetic order is left out", "terminating_element": null, "segregated_element": null, "method": "Periodic cells of alternating semiconductor and contact, each with two interfaces and its own orientation of the contact, which takes the strain. The learned potential PET-MAD chose each cell's endings and arrangement. Our DFT code then relaxed all but the semiconductor's middle in r²SCAN (PAW, 480 eV). A barrier joins r²SCAN's Fermi level to the bulk's HSE06 band edges through the electrostatic potential in that middle, with spin–orbit coupling in the valence edge. It and the interface energy are means of the cell's two interfaces. The interface energy is against the bulk semiconductor and the strained contact, whose strain energy is the learned potential's, at the chemical potentials given, which are in the middle of any range that is left free, and against the pure element for any added atoms. That with no reservoir has each cell at the potentials that favour it least, of those that the two crystals allow. A relaxation has settled once its forces are under 0.12 eV/Å and the next step promises under 0.03 eV, or once they are under 0.35 eV/Å and two steps have gained under 0.03 eV.", "check_against_measurements": {"summary": "This method failed its comparison with measurements on such contacts. Against 47 published barriers of cleanly laid contacts on III–V crystals, nearly all pure metals and two on an antimony-covered face, it was 0.30 eV off (root mean square), and 0.19 eV too low on average. The difference between two contacts on one crystal was 0.22 eV off, which is worse than the 0.17 eV of predicting none, though the difference between two semiconductors under one metal did beat that. These compounds, the ordered alloys and interface energies are unchecked. So these values are this method's, and aren't known to be a real contact's.", "properties": {}}, "notes": ["every interface is clean and at 0 K; the search lets the outer 3 to 4 Å of each crystal mix, which for a reactive metal can take up most or all of the contact, as that may be only 11 Å thick", "the search is short and can miss the lowest arrangement, and the barriers have no image lowering or band bending", "the k-mesh is shifted to leave out the zone's centre, so states at a band's very edge aren't sampled; a negative barrier means that the Fermi level lies in the band, and its size is rough", "VASP supplied the band edges' small steps from the k-mesh to the true extrema, and the spin–orbit shift", "the comparison with measurements above has no II–VI crystal; in a separate one, electron barriers on ZnS, ZnTe and CdTe were nearly 0.4 eV too low"], "caution": "Some of these results are doubtful; see the notes after them.", "electron_barrier_eV": 1.17, "hole_barrier_eV": 2.19, "hse06_band_gap_eV": 3.36, "interface_energy_J_per_m2": 0.19, "interface_energy_with_no_reservoir_J_per_m2": 1.51, "values_are": "means over the cells", "cells_without_a_result": 0, "barrier_standard_error_eV": 0.38, "barrier_standard_error_is": "from these cells' scatter", "chemical_potentials_against_the_elements_eV": {"Zn": -0.98, "S": -0.98, "Ti": -1.1, "N": -2.2}, "cells": [{"contact_face": "(210)", "contact_strains_percent": [2.9, -0.3], "area_angstrom2": 102.6, "formula": "N38S67Ti72Zn60", "electron_barrier_eV": 1.56, "hole_barrier_eV": 1.8, "interface_energy_J_per_m2": 0.26, "rough_electron_barriers_at_the_semiconductors_upper_and_lower_faces_from_the_field_in_its_middle_eV": [1.81, 1.3], "k_mesh": [4, 2, 1], "largest_force_eV_per_angstrom": 0.055, "relaxation_settled": true, "thickest_mixed_layer_angstrom": 0.3, "contact_atoms": 110, "contact_atoms_over_3.6_angstrom_from_the_semiconductors": 58, "structure_from_the_learned_potential": {"lattice_angstrom": [[-7.62, 5.388, 0.0], [-3.81, -10.776, 0.0], [2.068, -5.983, 37.894]], "species": ["N", "N", "N", "Ti", "Ti", "Ti", "Ti", "Ti", "Ti", "N", "N", "N", "N", "N", "Ti", "Ti", "Ti", "Ti", "Ti", "Ti", "N", "N", "N", "Ti", "Ti", "Ti", "Ti", "Ti", "S", "S", "S", "Ti", "S", "S", "Zn", "Zn", "S", "Zn", "S", "Zn", "S", "S", "S", "Zn", "Zn", "S", "Zn", "Zn", "Zn", "Zn", "Zn", "S", "Zn", "Zn", "S", "S", "S", "S", "S", "S", "S", "S", "S", "Zn", "Zn", "Zn", "Zn", "Zn", "S", "S", "S", "S", "S", "Zn", "Zn", "Zn", "Zn", "Zn", "S", "S", "S", "S", "S", "Zn", "Zn", "Zn", "Zn", "Zn", "S", "S", "S", "S", "S", "Zn", "Zn", "Zn", "Zn", "Zn", "S", "S", "S", "S", "S", "Zn", "Zn", "Zn", "Zn", "Zn", "S", "S", "S", "S", "S", "Zn", "Zn", "Zn", "Zn", "Zn", "S", "S", "S", "S", "S", "Zn", "Zn", "Zn", "Zn", "Zn", "S", "S", "S", "S", "S", "Zn", "Zn", "Zn", "Zn", "Zn", "Zn", "Zn", "Zn", "S", "Zn", "S", "S", "Zn", "S", "S", "Zn", "S", "S", "Zn", "S", "S", "Ti", "Ti", "Ti", "S", "S", "Ti", "Ti", "Ti", "N", "N", "N", "Ti", "Ti", "Ti", "Ti", "Ti", "Ti", "N", "N", "N", "N", "N", "N", "Ti", "Ti", "Ti", "Ti", "Ti", "Ti", "N", "N", "N", "Ti", "Ti", "Ti", "Ti", "Ti", "Ti", "N", "N", "N", "Ti", "Ti", "Ti", "Ti", "Ti", "Ti", "N", "N", "N", "Ti", "Ti", "Ti", "Ti", "Ti", "Ti", "N", "N", "N", "Ti", "Ti", "Ti", "Ti", "Ti", "Ti", "N", "N", "N", "Ti", "Ti", "Ti", "Ti", "Ti", "Ti", "N", "N", "N", "Ti", "Ti", "Ti", "Ti", "Ti", "Ti"], "cartesian_positions_angstrom": [[-7.211, -4.389, -15.949], [-4.678, -6.199, -15.947], [-9.75, -2.581, -15.899], [-5.094, -1.532, -15.576], [-7.757, 0.37, -15.544], [-2.644, -3.336, -15.518], [-9.246, -4.553, -15.468], [-6.722, -6.389, -15.476], [-4.178, -8.175, -15.462], [-6.564, 4.629, -14.78], [-1.472, 1.02, -14.77], [-4.063, 2.833, -14.767], [-4.677, -3.546, -14.647], [-2.163, -5.312, -14.594], [-5.165, 1.176, -14.23], [-2.635, -0.584, -14.213], [-7.715, 3.025, -14.101], [-6.721, -3.779, -14.1], [-4.217, -5.534, -14.06], [-9.311, -1.92, -14.002], [-4.638, -0.734, -13.674], [-7.138, 1.08, -13.642], [-2.074, -2.506, -13.62], [-6.253, -8.353, -13.541], [-3.696, -10.224, -13.456], [-8.817, -6.57, -13.454], [-6.629, -0.876, -13.204], [-4.028, -2.617, -13.087], [-8.906, -4.119, -13.032], [-6.448, -5.944, -12.994], [-3.894, -7.79, -12.987], [-9.116, 0.964, -13.002], [-7.022, 4.092, -11.836], [-3.651, -4.644, -11.857], [-2.392, 0.478, -11.76], [-4.963, 2.208, -11.639], [-8.413, -1.038, -11.622], [-6.181, -2.942, -11.451], [-9.576, -3.951, -9.663], [-7.438, 5.261, -9.657], [-5.7, 1.245, -9.614], [-1.801, -3.696, -9.514], [-1.851, 1.155, -9.564], [-7.817, 0.095, -9.552], [-3.7, -4.972, -9.463], [-5.853, -3.982, -9.406], [-7.794, -5.093, -9.043], [-3.807, 0.166, -9.004], [-9.577, -2.698, -7.721], [-5.745, 2.632, -7.656], [-5.635, -8.072, -7.698], [-3.811, -6.642, -7.787], [-1.799, -2.675, -7.513], [-5.816, -2.627, -7.519], [-7.688, -1.288, -7.677], [-7.541, 4.067, -7.651], [-7.62, -6.834, -7.631], [-3.817, -1.434, -7.466], [-5.738, -4.066, -5.708], [-5.723, 1.336, -5.732], [-1.918, -4.062, -5.681], [-5.681, -9.406, -5.769], [-9.512, -3.999, -5.761], [-3.792, 0.041, -5.645], [-7.646, -5.407, -5.699], [0.045, 0.01, -5.715], [-3.822, -5.419, -5.745], [-7.64, -0.013, -5.709], [-3.81, -1.347, -3.81], [-7.62, -6.735, -3.81], [-7.62, 4.041, -3.81], [-3.81, -6.735, -3.81], [-7.62, -1.347, -3.81], [-5.715, -8.082, -3.81], [-5.715, -2.694, -3.81], [-9.525, -2.694, -3.81], [-1.905, -2.694, -3.81], [-5.715, 2.694, -3.81], [-5.715, -9.429, -1.905], [-5.715, -4.041, -1.905], [-9.525, -4.041, -1.905], [-1.905, -4.041, -1.905], [-5.715, 1.347, -1.905], [-3.81, -5.388, -1.905], [-3.81, 0.0, -1.905], [-7.62, 0.0, -1.905], [-3.81, -10.776, -1.905], [-7.62, -5.388, -1.905], [-3.81, -6.735, 0.0], [-3.81, -1.347, 0.0], [-7.62, -1.347, 0.0], [-7.62, 4.041, 0.0], [-7.62, -6.735, 0.0], [-1.905, -2.694, 0.0], [-5.715, -8.082, 0.0], [-5.715, 2.694, 0.0], [-9.525, -2.694, 0.0], [-5.715, -2.694, 0.0], [-1.905, -4.041, 1.905], [-5.715, -9.429, 1.905], [-5.715, 1.347, 1.905], [-9.525, -4.041, 1.905], [-5.715, -4.041, 1.905], [-3.81, -10.776, 1.905], [-3.81, -5.388, 1.905], [-7.62, -5.388, 1.905], [-7.62, 0.0, 1.905], [-3.81, 0.0, 1.905], [-7.62, 4.041, 3.81], [-3.81, -6.735, 3.81], [-7.62, -6.735, 3.81], [-7.62, -1.347, 3.81], [-3.81, -1.347, 3.81], [-9.525, -2.694, 3.81], [-1.905, -2.694, 3.81], [-5.715, -2.694, 3.81], [-5.715, 2.694, 3.81], [-5.715, -8.082, 3.81], [-9.542, -4.011, 5.732], [-1.873, -4.051, 5.704], [-5.694, -4.028, 5.738], [-5.702, 1.335, 5.702], [-5.758, -9.402, 5.746], [-7.589, -0.027, 5.723], [-0.028, 0.045, 5.691], [-3.815, -0.05, 5.749], [-7.621, -5.343, 5.701], [-3.801, -5.364, 5.702], [-7.534, -1.473, 7.565], [-3.827, -6.692, 7.599], [-7.636, 4.094, 7.59], [-7.685, -6.642, 7.62], [-3.793, -1.449, 7.686], [-5.756, -7.981, 7.643], [-5.73, 2.741, 7.575], [-9.556, -2.648, 7.654], [-1.836, -2.749, 7.649], [-5.696, -2.889, 7.814], [-3.763, 0.362, 9.066], [-7.28, 0.02, 9.27], [-3.849, -10.559, 9.333], [-1.709, -4.309, 9.388], [-7.839, -5.284, 9.508], [-5.622, 1.522, 9.499], [-5.733, -9.224, 9.602], [-3.872, -5.711, 9.75], [-5.826, -4.248, 9.713], [-9.647, -3.76, 9.693], [-3.748, -7.836, 11.234], [-6.528, -1.22, 11.296], [-7.93, 4.374, 11.308], [-1.329, -3.16, 11.345], [-3.727, -2.934, 11.444], [-8.036, -6.4, 11.59], [-5.866, -3.336, 12.441], [-3.383, -5.077, 12.539], [-8.384, -1.615, 12.624], [-3.484, -0.006, 12.606], [-6.214, 1.812, 12.694], [-1.105, 0.651, 12.983], [-3.767, 2.465, 13.021], [-6.21, 4.236, 13.031], [-5.288, -5.228, 13.146], [-2.713, -6.992, 13.187], [-7.881, -3.433, 13.174], [-5.756, -0.408, 13.62], [-3.221, -2.277, 13.676], [-7.303, -5.35, 13.685], [-8.28, 1.32, 13.8], [-4.725, -7.162, 13.724], [-9.879, -3.541, 13.811], [-5.238, -2.416, 14.144], [-7.775, -0.632, 14.199], [-2.72, -4.229, 14.221], [-11.012, -5.218, 14.256], [-5.93, -8.733, 14.252], [-8.433, -6.989, 14.378], [-3.197, 0.447, 15.038], [-4.744, -4.402, 15.056], [-2.199, -6.187, 15.08], [-7.252, -2.612, 15.067], [-5.764, 2.236, 15.094], [-0.681, -1.335, 15.132], [-5.242, 0.251, 15.516], [-2.713, -1.53, 15.54], [-7.803, 2.058, 15.58], [-6.916, -7.52, 15.669], [-4.408, -9.313, 15.639], [-9.479, -5.723, 15.665], [-4.745, -1.707, 16.049], [-2.217, -3.499, 16.088], [-7.264, 0.068, 16.095], [-5.889, -3.345, 16.586], [-3.358, -5.144, 16.616], [-8.428, -1.554, 16.604], [-7.014, -4.939, 17.049], [-4.48, -6.739, 17.041], [-9.565, -3.15, 17.01], [-2.282, -0.919, 17.434], [-7.351, 2.671, 17.442], [-4.805, 0.884, 17.417], [-3.947, -8.684, 17.566], [-9.028, -5.089, 17.57], [-6.485, -6.877, 17.59], [-4.39, -3.897, 17.948], [-9.469, -0.327, 17.96], [-6.923, -2.117, 17.951], [-5.969, -8.844, 18.09], [-11.058, -5.257, 18.087], [-8.507, -7.051, 18.1], [-3.298, 0.337, 18.749], [-0.76, -1.467, 18.753], [-5.823, 2.12, 18.754], [-4.435, -1.279, 19.359], [-1.899, -3.078, 19.366], [-6.973, 0.514, 19.36], [-3.498, -8.021, 19.502], [-8.558, -4.431, 19.487], [-6.024, -6.243, 19.522], [-9.003, 0.341, 19.866], [-6.458, -1.452, 19.865], [-3.919, -3.25, 19.862], [-1.78, -0.208, 20.065], [-6.86, 3.364, 20.065], [-4.307, 1.585, 20.078], [-3.401, -5.201, 20.417], [-8.465, -1.603, 20.402], [-5.93, -3.4, 20.386], [-4.524, -6.802, 20.935], [-9.578, -3.223, 20.825], [-7.08, -4.984, 20.846], [-5.655, -8.384, 21.476], [-10.744, -4.83, 21.399], [-8.197, -6.621, 21.438], [-8.557, 0.98, 21.77], [-6.006, -0.811, 21.771], [-3.484, -2.614, 21.775]]}, "structure_relaxed_in_r2scan": {"lattice_angstrom": [[-7.62, 5.388, 0.0], [-3.81, -10.776, 0.0], [2.014, -6.007, 37.876]], "species": ["N", "N", "N", "Ti", "Ti", "Ti", "Ti", "Ti", "Ti", "N", "N", "N", "N", "N", "Ti", "Ti", "Ti", "Ti", "Ti", "Ti", "N", "N", "N", "Ti", "Ti", "Ti", "Ti", "Ti", "S", "S", "S", "Ti", "S", "S", "Zn", "Zn", "S", "Zn", "S", "Zn", "S", "S", "S", "Zn", "Zn", "S", "Zn", "Zn", "Zn", "Zn", "Zn", "S", "Zn", "Zn", "S", "S", "S", "S", "S", "S", "S", "S", "S", "Zn", "Zn", "Zn", "Zn", "Zn", "S", "S", "S", "S", "S", "Zn", "Zn", "Zn", "Zn", "Zn", "S", "S", "S", "S", "S", "Zn", "Zn", "Zn", "Zn", "Zn", "S", "S", "S", "S", "S", "Zn", "Zn", "Zn", "Zn", "Zn", "S", "S", "S", "S", "S", "Zn", "Zn", "Zn", "Zn", "Zn", "S", "S", "S", "S", "S", "Zn", "Zn", "Zn", "Zn", "Zn", "S", "S", "S", "S", "S", "Zn", "Zn", "Zn", "Zn", "Zn", "S", "S", "S", "S", "S", "Zn", "Zn", "Zn", "Zn", "Zn", "Zn", "Zn", "Zn", "S", "Zn", "S", "S", "Zn", "S", "S", "Zn", "S", "S", "Zn", "S", "S", "Ti", "Ti", "Ti", "S", "S", "Ti", "Ti", "Ti", "N", "N", "N", "Ti", "Ti", "Ti", "Ti", "Ti", "Ti", "N", "N", "N", "N", "N", "N", "Ti", "Ti", "Ti", "Ti", "Ti", "Ti", "N", "N", "N", "Ti", "Ti", "Ti", "Ti", "Ti", "Ti", "N", "N", "N", "Ti", "Ti", "Ti", "Ti", "Ti", "Ti", "N", "N", "N", "Ti", "Ti", "Ti", "Ti", "Ti", "Ti", "N", "N", "N", "Ti", "Ti", "Ti", "Ti", "Ti", "Ti", "N", "N", "N", "Ti", "Ti", "Ti", "Ti", "Ti", "Ti", "N", "N", "N", "Ti", "Ti", "Ti", "Ti", "Ti", "Ti"], "cartesian_positions_angstrom": [[-7.18, -4.383, -15.868], [-4.653, -6.186, -15.88], [-9.726, -2.572, -15.843], [-5.058, -1.538, -15.537], [-7.735, 0.391, -15.499], [-2.606, -3.298, -15.443], [-9.225, -4.538, -15.413], [-6.683, -6.388, -15.416], [-4.151, -8.165, -15.399], [-6.538, 4.627, -14.727], [-1.442, 1.024, -14.72], [-4.021, 2.836, -14.703], [-4.65, -3.53, -14.563], [-2.15, -5.289, -14.53], [-5.134, 1.18, -14.175], [-2.623, -0.574, -14.187], [-7.691, 2.995, -14.081], [-6.687, -3.784, -14.028], [-4.169, -5.467, -14.017], [-9.317, -1.911, -13.955], [-4.647, -0.726, -13.672], [-7.102, 1.075, -13.558], [-2.034, -2.49, -13.555], [-6.256, -8.446, -13.441], [-3.675, -10.233, -13.399], [-8.818, -6.598, -13.41], [-6.617, -0.883, -13.164], [-3.984, -2.528, -12.975], [-8.874, -4.102, -12.963], [-6.415, -5.973, -12.945], [-3.892, -7.788, -12.93], [-9.085, 0.985, -12.928], [-7.007, 4.096, -11.797], [-3.628, -4.622, -11.813], [-2.629, 0.18, -11.694], [-5.163, 2.227, -11.574], [-8.399, -1.049, -11.604], [-5.977, -2.697, -11.225], [-9.575, -3.946, -9.642], [-7.557, 5.416, -9.558], [-5.693, 1.193, -9.588], [-1.812, -3.747, -9.476], [-1.93, 1.212, -9.637], [-7.779, 0.115, -9.474], [-3.716, -4.993, -9.392], [-5.858, -4.004, -9.356], [-7.815, -5.114, -9.027], [-3.886, -0.413, -9.663], [-9.583, -2.692, -7.707], [-5.756, 2.603, -7.687], [-5.679, -8.146, -7.762], [-3.839, -6.678, -7.76], [-1.851, -2.643, -7.511], [-5.766, -2.618, -7.482], [-7.677, -1.314, -7.639], [-7.561, 4.063, -7.644], [-7.634, -6.847, -7.617], [-3.823, -1.379, -7.562], [-5.741, -4.076, -5.684], [-5.729, 1.341, -5.726], [-1.927, -4.058, -5.678], [-5.691, -9.405, -5.763], [-9.516, -4.009, -5.746], [-3.797, 0.034, -5.708], [-7.651, -5.416, -5.707], [0.028, 0.009, -5.723], [-3.825, -5.423, -5.751], [-7.641, 0.002, -5.707], [-3.81, -1.347, -3.81], [-7.62, -6.735, -3.81], [-7.62, 4.041, -3.81], [-3.81, -6.735, -3.81], [-7.62, -1.347, -3.81], [-5.715, -8.082, -3.81], [-5.715, -2.694, -3.81], [-9.525, -2.694, -3.81], [-1.905, -2.694, -3.81], [-5.715, 2.694, -3.81], [-5.715, -9.429, -1.905], [-5.715, -4.041, -1.905], [-9.525, -4.041, -1.905], [-1.905, -4.041, -1.905], [-5.715, 1.347, -1.905], [-3.81, -5.388, -1.905], [-3.81, 0.0, -1.905], [-7.62, 0.0, -1.905], [-3.81, -10.776, -1.905], [-7.62, -5.388, -1.905], [-3.81, -6.735, 0.0], [-3.81, -1.347, 0.0], [-7.62, -1.347, 0.0], [-7.62, 4.041, 0.0], [-7.62, -6.735, 0.0], [-1.905, -2.694, 0.0], [-5.715, -8.082, 0.0], [-5.715, 2.694, 0.0], [-9.525, -2.694, 0.0], [-5.715, -2.694, 0.0], [-1.905, -4.041, 1.905], [-5.715, -9.429, 1.905], [-5.715, 1.347, 1.905], [-9.525, -4.041, 1.905], [-5.715, -4.041, 1.905], [-3.81, -10.776, 1.905], [-3.81, -5.388, 1.905], [-7.62, -5.388, 1.905], [-7.62, 0.0, 1.905], [-3.81, 0.0, 1.905], [-7.62, 4.041, 3.81], [-3.81, -6.735, 3.81], [-7.62, -6.735, 3.81], [-7.62, -1.347, 3.81], [-3.81, -1.347, 3.81], [-9.525, -2.694, 3.81], [-1.905, -2.694, 3.81], [-5.715, -2.694, 3.81], [-5.715, 2.694, 3.81], [-5.715, -8.082, 3.81], [-9.53, -4.01, 5.73], [-1.868, -4.057, 5.681], [-5.684, -4.033, 5.736], [-5.701, 1.334, 5.701], [-5.751, -9.409, 5.731], [-7.588, -0.031, 5.722], [-0.014, 0.051, 5.68], [-3.812, -0.045, 5.738], [-7.613, -5.344, 5.697], [-3.792, -5.37, 5.705], [-7.523, -1.484, 7.558], [-3.811, -6.698, 7.6], [-7.612, 4.085, 7.564], [-7.666, -6.643, 7.618], [-3.779, -1.427, 7.678], [-5.735, -7.982, 7.612], [-5.709, 2.743, 7.566], [-9.548, -2.665, 7.667], [-1.829, -2.728, 7.603], [-5.668, -2.879, 7.804], [-3.749, 0.366, 9.086], [-7.277, 0.03, 9.241], [-3.828, -10.613, 9.339], [-1.717, -4.31, 9.287], [-7.806, -5.274, 9.505], [-5.611, 1.53, 9.497], [-5.686, -9.234, 9.556], [-3.83, -5.686, 9.739], [-5.796, -4.228, 9.714], [-9.644, -3.788, 9.704], [-3.827, -7.887, 11.171], [-6.511, -1.206, 11.312], [-7.943, 4.339, 11.312], [-1.264, -3.306, 11.298], [-3.676, -2.949, 11.464], [-7.97, -6.387, 11.627], [-5.86, -3.326, 12.433], [-3.341, -5.061, 12.581], [-8.39, -1.549, 12.625], [-3.476, 0.004, 12.63], [-6.235, 1.809, 12.724], [-1.091, 0.647, 13.006], [-3.824, 2.469, 13.041], [-6.22, 4.25, 13.022], [-5.288, -5.219, 13.161], [-2.722, -6.975, 13.21], [-7.906, -3.4, 13.172], [-5.751, -0.428, 13.652], [-3.226, -2.264, 13.707], [-7.311, -5.287, 13.718], [-8.31, 1.318, 13.831], [-4.715, -7.137, 13.699], [-9.874, -3.493, 13.807], [-5.226, -2.416, 14.153], [-7.772, -0.61, 14.226], [-2.721, -4.2, 14.254], [-10.999, -5.192, 14.264], [-5.941, -8.696, 14.243], [-8.441, -6.954, 14.384], [-3.17, 0.46, 15.07], [-4.767, -4.413, 15.076], [-2.231, -6.212, 15.13], [-7.284, -2.617, 15.092], [-5.777, 2.271, 15.111], [-0.678, -1.307, 15.174], [-5.242, 0.271, 15.531], [-2.711, -1.51, 15.564], [-7.806, 2.066, 15.604], [-6.904, -7.468, 15.677], [-4.391, -9.252, 15.642], [-9.46, -5.672, 15.671], [-4.732, -1.681, 16.044], [-2.205, -3.466, 16.106], [-7.26, 0.096, 16.109], [-5.884, -3.303, 16.604], [-3.353, -5.11, 16.63], [-8.424, -1.527, 16.621], [-7.01, -4.91, 17.081], [-4.481, -6.71, 17.086], [-9.562, -3.12, 17.069], [-2.308, -0.927, 17.474], [-7.366, 2.662, 17.477], [-4.828, 0.87, 17.443], [-3.96, -8.674, 17.591], [-9.038, -5.078, 17.599], [-6.498, -6.87, 17.611], [-4.386, -3.879, 17.96], [-9.461, -0.297, 17.973], [-6.921, -2.08, 17.964], [-5.986, -8.848, 18.097], [-11.075, -5.253, 18.096], [-8.516, -7.044, 18.108], [-3.312, 0.342, 18.786], [-0.775, -1.463, 18.788], [-5.83, 2.126, 18.783], [-4.442, -1.272, 19.418], [-1.915, -3.073, 19.412], [-6.987, 0.516, 19.398], [-3.531, -8.055, 19.551], [-8.597, -4.458, 19.544], [-6.054, -6.264, 19.567], [-9.016, 0.337, 19.903], [-6.472, -1.45, 19.9], [-3.944, -3.252, 19.905], [-1.781, -0.194, 20.108], [-6.864, 3.376, 20.096], [-4.315, 1.601, 20.108], [-3.419, -5.216, 20.422], [-8.492, -1.623, 20.425], [-5.963, -3.41, 20.419], [-4.55, -6.809, 20.975], [-9.613, -3.243, 20.87], [-7.102, -5.012, 20.891], [-5.668, -8.384, 21.558], [-10.781, -4.851, 21.448], [-8.226, -6.645, 21.479], [-8.589, 0.957, 21.819], [-6.036, -0.843, 21.821], [-3.52, -2.65, 21.83]]}}, {"contact_face": "(110)", "contact_strains_percent": [2.9, -5.5], "area_angstrom2": 61.6, "formula": "N18S47Ti42Zn40", "electron_barrier_eV": 0.79, "hole_barrier_eV": 2.57, "interface_energy_J_per_m2": 0.12, "rough_electron_barriers_at_the_semiconductors_upper_and_lower_faces_from_the_field_in_its_middle_eV": [1.29, 0.28], "k_mesh": [4, 4, 1], "largest_force_eV_per_angstrom": 0.099, "relaxation_settled": true, "thickest_mixed_layer_angstrom": 0.0, "contact_atoms": 60, "contact_atoms_over_3.6_angstrom_from_the_semiconductors": 29, "structure_from_the_learned_potential": {"lattice_angstrom": [[3.81, 5.388, 0.0], [-7.62, 5.388, 0.0], [-1.124, 2.244, 40.102]], "species": ["Ti", "N", "N", "Ti", "N", "Ti", "N", "Ti", "N", "Ti", "N", "Ti", "Ti", "Ti", "Ti", "Ti", "Ti", "Ti", "S", "S", "S", "S", "S", "Zn", "S", "S", "S", "Zn", "Zn", "Zn", "S", "S", "Zn", "S", "Zn", "Zn", "Zn", "Zn", "Zn", "S", "S", "S", "S", "S", "S", "Zn", "Zn", "Zn", "S", "S", "S", "Zn", "Zn", "Zn", "S", "S", "S", "Zn", "Zn", "Zn", "S", "S", "S", "Zn", "Zn", "Zn", "S", "S", "S", "Zn", "Zn", "Zn", "S", "S", "S", "Zn", "Zn", "Zn", "S", "S", "S", "Zn", "Zn", "Zn", "S", "S", "Zn", "S", "Zn", "Zn", "Zn", "S", "Zn", "S", "Zn", "S", "S", "Zn", "Zn", "S", "S", "Zn", "S", "S", "S", "Ti", "Ti", "Ti", "Ti", "Ti", "Ti", "N", "Ti", "N", "N", "N", "Ti", "Ti", "N", "Ti", "N", "Ti", "Ti", "Ti", "Ti", "Ti", "Ti", "Ti", "Ti", "N", "N", "N", "Ti", "Ti", "Ti", "N", "N", "N", "Ti", "Ti", "Ti", "Ti", "Ti", "Ti", "Ti", "Ti", "Ti"], "cartesian_positions_angstrom": [[-0.187, 0.293, -17.317], [-5.77, 5.869, -17.276], [-3.232, 4.06, -17.242], [-1.188, 4.257, -17.253], [-0.688, 2.273, -17.252], [-3.728, 6.057, -17.251], [-2.58, 7.644, -17.249], [1.355, 2.48, -17.243], [-0.074, 5.872, -17.251], [-5.288, 3.878, -17.239], [2.498, 4.091, -17.242], [-2.723, 2.063, -17.228], [-3.867, 8.535, -15.825], [1.19, 4.964, -15.814], [-1.33, 6.754, -15.768], [-5.808, 5.92, -15.252], [-3.271, 4.017, -15.232], [-0.63, 2.19, -15.208], [-1.006, 4.519, -14.696], [-3.526, 6.337, -14.651], [-1.784, 9.012, -14.612], [1.646, 2.879, -14.608], [0.924, 7.086, -14.59], [3.684, 5.525, -13.428], [-3.77, 4.157, -11.607], [-0.008, 4.171, -11.533], [-3.84, 9.456, -11.488], [1.812, 2.981, -11.059], [-1.826, 8.419, -11.089], [-1.892, 3.038, -11.047], [-5.707, 6.705, -9.537], [-1.904, 6.756, -9.545], [-3.782, 5.368, -9.61], [1.905, 6.741, -9.528], [-0.001, 5.384, -9.558], [-3.823, 10.786, -9.524], [-5.721, 8.075, -7.594], [-1.894, 8.088, -7.596], [-1.9, 2.703, -7.588], [-3.804, 4.062, -7.666], [-3.813, 9.429, -7.641], [0.005, 4.054, -7.638], [-1.903, 6.733, -5.726], [-5.715, 6.724, -5.723], [-1.904, 1.344, -5.72], [-3.806, 5.38, -5.707], [-7.623, 5.382, -5.698], [0.002, 5.385, -5.697], [-3.81, 4.041, -3.81], [-3.81, 9.429, -3.81], [0.0, 4.041, -3.81], [-1.905, 8.082, -3.81], [-5.715, 8.082, -3.81], [-1.905, 2.694, -3.81], [-1.905, 6.735, -1.905], [-5.715, 6.735, -1.905], [-1.905, 1.347, -1.905], [-3.81, 5.388, -1.905], [-3.81, 10.776, -1.905], [0.0, 5.388, -1.905], [-3.81, 4.041, 0.0], [-3.81, 9.429, 0.0], [0.0, 4.041, 0.0], [-1.905, 8.082, 0.0], [-5.715, 8.082, 0.0], [-1.905, 2.694, 0.0], [-1.905, 6.735, 1.905], [-5.715, 6.735, 1.905], [-1.905, 1.347, 1.905], [-3.81, 5.388, 1.905], [-7.62, 5.388, 1.905], [0.0, 5.388, 1.905], [-3.81, 4.041, 3.81], [-3.81, 9.429, 3.81], [0.0, 4.041, 3.81], [-1.905, 8.082, 3.81], [-5.715, 8.082, 3.81], [-1.905, 2.694, 3.81], [-1.894, 6.723, 5.731], [-5.697, 6.721, 5.681], [-1.936, 1.374, 5.77], [-3.796, 5.36, 5.75], [-7.634, 5.446, 5.63], [-0.004, 5.361, 5.745], [-3.788, 9.435, 7.452], [-0.012, 3.989, 7.683], [-5.672, 8.099, 7.535], [-3.81, 4.083, 7.75], [-1.884, 8.083, 7.622], [-1.958, 2.678, 7.728], [3.801, 5.511, 9.225], [-5.684, 6.744, 9.436], [-0.004, 5.303, 9.593], [-1.823, 6.719, 9.564], [-3.758, 5.416, 9.707], [1.841, 6.696, 9.675], [-3.728, 9.496, 10.949], [1.926, 3.003, 10.992], [-1.801, 8.317, 11.216], [-0.18, 3.814, 11.653], [-3.842, 4.348, 11.837], [-1.961, 1.836, 12.055], [-1.967, 6.78, 13.226], [-6.668, 5.856, 13.356], [-4.735, 8.493, 13.472], [-1.882, 4.33, 13.732], [-4.335, 6.073, 13.762], [0.581, 2.802, 13.83], [0.138, 7.236, 14.405], [-2.503, 9.012, 14.422], [2.639, 5.396, 14.427], [1.361, 6.303, 15.778], [-2.298, 6.486, 15.79], [-1.187, 8.129, 15.805], [-4.356, 6.292, 15.816], [-1.811, 4.512, 15.825], [-6.41, 6.112, 15.873], [0.206, 4.708, 15.855], [0.711, 2.718, 15.868], [-3.835, 4.307, 15.882], [-3.727, 9.887, 15.898], [-4.868, 8.279, 15.903], [-1.332, 2.537, 15.924], [2.611, 5.414, 17.29], [0.073, 7.196, 17.266], [-2.444, 8.984, 17.296], [0.736, 2.723, 17.918], [-1.807, 4.542, 17.91], [-4.348, 6.316, 17.897], [2.634, 5.421, 19.342], [0.097, 7.216, 19.331], [-2.446, 9.007, 19.344], [-6.755, 5.607, 19.344], [-1.677, 2.024, 19.337], [-4.215, 3.812, 19.338], [-5.615, 7.203, 19.355], [-0.545, 3.628, 19.352], [-3.086, 5.42, 19.351], [-4.489, 8.814, 19.35], [0.591, 5.228, 19.35], [-1.945, 7.019, 19.351], [0.738, 2.729, 20.789], [-1.815, 4.531, 20.793], [-4.355, 6.31, 20.806], [2.632, 5.411, 21.398], [0.087, 7.212, 21.399], [-2.448, 9.008, 21.4]]}, "structure_relaxed_in_r2scan": {"lattice_angstrom": [[3.81, 5.388, 0.0], [-7.62, 5.388, 0.0], [-1.137, 2.228, 40.107]], "species": ["Ti", "N", "N", "Ti", "N", "Ti", "N", "Ti", "N", "Ti", "N", "Ti", "Ti", "Ti", "Ti", "Ti", "Ti", "Ti", "S", "S", "S", "S", "S", "Zn", "S", "S", "S", "Zn", "Zn", "Zn", "S", "S", "Zn", "S", "Zn", "Zn", "Zn", "Zn", "Zn", "S", "S", "S", "S", "S", "S", "Zn", "Zn", "Zn", "S", "S", "S", "Zn", "Zn", "Zn", "S", "S", "S", "Zn", "Zn", "Zn", "S", "S", "S", "Zn", "Zn", "Zn", "S", "S", "S", "Zn", "Zn", "Zn", "S", "S", "S", "Zn", "Zn", "Zn", "S", "S", "S", "Zn", "Zn", "Zn", "S", "S", "Zn", "S", "Zn", "Zn", "Zn", "S", "Zn", "S", "Zn", "S", "S", "Zn", "Zn", "S", "S", "Zn", "S", "S", "S", "Ti", "Ti", "Ti", "Ti", "Ti", "Ti", "N", "Ti", "N", "N", "N", "Ti", "Ti", "N", "Ti", "N", "Ti", "Ti", "Ti", "Ti", "Ti", "Ti", "Ti", "Ti", "N", "N", "N", "Ti", "Ti", "Ti", "N", "N", "N", "Ti", "Ti", "Ti", "Ti", "Ti", "Ti", "Ti", "Ti", "Ti"], "cartesian_positions_angstrom": [[-0.173, 0.304, -17.26], [-5.752, 5.886, -17.248], [-3.226, 4.068, -17.216], [-1.178, 4.272, -17.237], [-0.678, 2.29, -17.217], [-3.708, 6.066, -17.238], [-2.573, 7.659, -17.238], [1.36, 2.486, -17.234], [-0.061, 5.884, -17.235], [-5.29, 3.902, -17.225], [2.501, 4.1, -17.218], [-2.702, 2.072, -17.217], [-3.864, 8.551, -15.808], [1.21, 4.968, -15.786], [-1.314, 6.782, -15.75], [-5.789, 5.954, -15.244], [-3.286, 4.009, -15.225], [-0.612, 2.195, -15.195], [-1.013, 4.51, -14.667], [-3.51, 6.335, -14.608], [-1.808, 9.049, -14.576], [1.663, 2.907, -14.575], [0.931, 7.089, -14.554], [3.563, 5.453, -13.572], [-3.776, 4.128, -11.571], [-0.001, 4.164, -11.501], [-3.856, 9.438, -11.519], [1.813, 2.938, -11.104], [-1.853, 8.396, -11.127], [-1.882, 3.002, -11.092], [-5.717, 6.693, -9.523], [-1.904, 6.751, -9.538], [-3.786, 5.364, -9.619], [1.91, 6.736, -9.518], [0.001, 5.384, -9.563], [-3.829, 10.763, -9.576], [-5.721, 8.07, -7.604], [-1.897, 8.088, -7.608], [-1.899, 2.701, -7.596], [-3.802, 4.056, -7.65], [-3.816, 9.427, -7.646], [0.005, 4.052, -7.624], [-1.903, 6.736, -5.72], [-5.716, 6.726, -5.716], [-1.903, 1.345, -5.714], [-3.806, 5.379, -5.72], [-7.622, 5.376, -5.719], [0.002, 5.385, -5.708], [-3.81, 4.041, -3.81], [-3.81, 9.429, -3.81], [0.0, 4.041, -3.81], [-1.905, 8.082, -3.81], [-5.715, 8.082, -3.81], [-1.905, 2.694, -3.81], [-1.905, 6.735, -1.905], [-5.715, 6.735, -1.905], [-1.905, 1.347, -1.905], [-3.81, 5.388, -1.905], [-3.81, 10.776, -1.905], [0.0, 5.388, -1.905], [-3.81, 4.041, 0.0], [-3.81, 9.429, 0.0], [0.0, 4.041, 0.0], [-1.905, 8.082, 0.0], [-5.715, 8.082, 0.0], [-1.905, 2.694, 0.0], [-1.905, 6.735, 1.905], [-5.715, 6.735, 1.905], [-1.905, 1.347, 1.905], [-3.81, 5.388, 1.905], [-7.62, 5.388, 1.905], [0.0, 5.388, 1.905], [-3.81, 4.041, 3.81], [-3.81, 9.429, 3.81], [0.0, 4.041, 3.81], [-1.905, 8.082, 3.81], [-5.715, 8.082, 3.81], [-1.905, 2.694, 3.81], [-1.892, 6.729, 5.715], [-5.698, 6.727, 5.671], [-1.932, 1.374, 5.747], [-3.794, 5.368, 5.765], [-7.634, 5.449, 5.645], [-0.001, 5.365, 5.763], [-3.781, 9.434, 7.447], [-0.013, 3.989, 7.663], [-5.672, 8.111, 7.543], [-3.806, 4.089, 7.725], [-1.876, 8.089, 7.626], [-1.958, 2.671, 7.736], [3.801, 5.521, 9.24], [-5.69, 6.763, 9.418], [0.005, 5.275, 9.628], [-1.806, 6.724, 9.532], [-3.751, 5.443, 9.708], [1.842, 6.691, 9.639], [-3.727, 9.467, 10.929], [1.912, 2.992, 11.038], [-1.79, 8.314, 11.226], [-0.222, 3.786, 11.622], [-3.841, 4.372, 11.784], [-1.975, 1.797, 12.072], [-1.941, 6.8, 13.206], [-6.668, 5.885, 13.353], [-4.711, 8.494, 13.47], [-1.883, 4.306, 13.712], [-4.333, 6.04, 13.74], [0.615, 2.855, 13.842], [0.18, 7.213, 14.388], [-2.496, 9.025, 14.408], [2.607, 5.438, 14.392], [1.381, 6.306, 15.809], [-2.286, 6.479, 15.797], [-1.184, 8.118, 15.801], [-4.346, 6.297, 15.788], [-1.814, 4.518, 15.807], [-6.403, 6.121, 15.869], [0.202, 4.722, 15.872], [0.712, 2.723, 15.858], [-3.836, 4.307, 15.851], [-3.737, 9.905, 15.891], [-4.864, 8.283, 15.905], [-1.328, 2.556, 15.911], [2.633, 5.404, 17.303], [0.074, 7.207, 17.284], [-2.452, 8.994, 17.297], [0.733, 2.714, 17.909], [-1.818, 4.53, 17.907], [-4.352, 6.31, 17.882], [2.631, 5.416, 19.369], [0.088, 7.208, 19.352], [-2.45, 9.003, 19.361], [-6.754, 5.602, 19.36], [-1.683, 2.019, 19.365], [-4.219, 3.806, 19.359], [-5.614, 7.202, 19.356], [-0.549, 3.622, 19.363], [-3.092, 5.414, 19.358], [-4.491, 8.809, 19.362], [0.584, 5.219, 19.366], [-1.952, 7.011, 19.37], [0.736, 2.722, 20.81], [-1.823, 4.522, 20.82], [-4.354, 6.302, 20.835], [2.639, 5.404, 21.434], [0.076, 7.218, 21.432], [-2.448, 9.004, 21.432]]}}], "notes_on_the_results": {"notes": ["in cells 1 and 2 the two interfaces together are rich in the semiconductor's anions, as the search could choose among a face's endings and add atoms; a real contact with fewer to draw on could have another barrier", "the search could add or remove atoms at the chemical potentials given, as if from a reservoir, and the interface energy includes what that gained; had the two crystals been their only source, with pure elements left over, the same cells would give 1.51 J/m², or less if those elements reacted in turn", "the calculated gap is 0.2 to 0.4 eV narrower than the measured one"]}, "run_times": ["structure search with the learned potential PET-MAD, 5 runs (133 to 237 atoms): 579 to 1,236 s each on 16 vCPUs (AMD EPYC).", "r²SCAN relaxation in our DFT code, 2 runs (147 to 237 atoms): 159 to 2,093 s each on 16 vCPUs (Intel Xeon).", "r²SCAN single point in our DFT code (237 atoms): 489 s on 60 vCPUs (AMD EPYC).", "r²SCAN single point in our DFT code (147 atoms): 187 s on 16 vCPUs (AMD EPYC)."]}